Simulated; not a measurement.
{"fragment": "Cu(CH3C(O)CHC(CH2)O)", "formula": "CuC5H6O2", "face": "η₂-CuAl(001)", "about": "Part of a network of reactions for the thermal atomic layer deposition of CuAl on itself. The slab was cut from the crystal at rev-vdW-DF2's lattice (a = 12.064, b = 4.085, c = 6.914 Å), and is 11.3 Å thick, with its lowest 70% of atoms held and Al and Cu outermost. That cell is monoclinic, with β = 124.9°. In rev-vdW-DF2 it had the lowest surface energy of 43 endings of 6 low-index faces that aren't polar, each in its smallest cell, at chemical potentials midway between those of the film's equilibria with its two neighbouring solids. In rev-vdW-DF2's tests of this slab with Cl, CO and an adatom, a finer k-mesh than the energies' moved an energy of adsorption by up to 0.02 eV (1.6%), a wider cell (where the site was the same) by 0.01 eV (1.1%), and more held layers by 0.05 eV (3.6%), where the percentages are of those energies' mean size. The film is taken to be this form of the crystal, though it may grow in another, or be amorphous.", "method": "Plane-wave PAW DFT. rev-vdW-DF2 made the structures and vibrations, from starts that learned potentials proposed, and r²SCAN+rVV10, optB88-vdW and RPBE are single points on those structures. optB88-vdW is close kin to rev-vdW-DF2, so their agreement shows little, and RPBE has no dispersion, so it binds large fragments too weakly. A star marks what is adsorbed. Each fragment is alone in its cell on a clean face, where a film that grows is crowded and rough. Energies are electronic, with no zero-point energy unless they say so. The slab is Al60Cu55, with its lowest 80 atoms held, in a cell of 1.23 nm² by 30 Å, with a dipole correction. Its k-mesh is 2×2 shifted for structures and 3×3 shifted for energies, which are extrapolated from a Gaussian smearing of 0.2 eV. Each energy had a search for lower electronic states. rev-vdW-DF2's also tested for a magnet, and the other methods have spin only where it found one. Free molecules and solids were relaxed in rev-vdW-DF2 too, in cells and meshes of their own, and each method has one cutoff for them and the slab. Atoms count as bonded within 1.22 times the sum of their covalent radii plus 0.1 Å, and hollows of different stacking aren't told apart. Wavenumbers are with the slab held still, so by the reduced mass the stretch of a bond to one of its atoms is too low, by up to about half where that atom is much the lighter.", "search": "The learned potential PET-MAD relaxed 112 starts, which were made by docking it at random sites. It then tried 96 changes to the lowest. Another learned potential relaxed 144 more starts. DFT relaxed 3 of the proposed structures.", "known_errors": ["Against 9 binding energies of H, O and small molecules on Ru, Rh and Ir, derived from measurements, the mean absolute error was 0.33 eV (29% of the mean size) in rev-vdW-DF2, 0.49 (43%) in r²SCAN+rVV10, 0.33 (29%) in optB88-vdW and 0.29 (25%) in RPBE. In rev-vdW-DF2, all of them were too strong. RPBE's error is mostly that of NH₃ and two alkanes, which it binds too weakly or not at all. In rev-vdW-DF2, 7 differences between them of over 0.2 eV (0.61 on average) were 25% off, and 100% had the right sign. So rev-vdW-DF2 missed our pass mark (0.2 eV and 25%, with differences under 50% off and 85% right in sign). Trends between faces are barely tested. No measured case had a halogen, a precursor or a large ligand, or was on Mo or a compound.", "In all 26 whole reactions that were checked against tabulated enthalpies (of metal halides, carbonyls and RuO₄), all four methods put the way from the gaseous precursor to the film too far uphill, by a mean 1.6 to 1.9 eV a molecule (47% to 57% of the mean size). Their spread doesn't show this error, and how it's shared among the steps is unknown.", "A random 75 early fragments were searched again, about three times as hard and from another seed. In rev-vdW-DF2 that found a state over 0.1 eV lower (3% of a mean formation energy) in 6 of them, by at most 0.8 eV. The larger ones among them had had about 50 to 65 starts on PET-MAD, where later ones have 112."], "first_starts_that_became_something_else_on_PET-MAD": {"Cu* + CH3C(O)CHC(CH2)O*": 3}, "formation_energy_eV": {"reaction": "Cu(solid) + 5 CH4(g) + 2 H2O(g) → Cu(CH3C(O)CHC(CH2)O)* + 9 H2(g)", "rev-vdW-DF2": 3.37, "r²SCAN+rVV10": 3.94, "optB88-vdW": 3.02, "RPBE": 5.37, "range": "2.35 eV, 60% of their mean size (0.92 eV without RPBE)", "signs": "agree"}, "in_rev-vdW-DF2": {"bonded": "Cu to 3 Al and 2 Cu; C to 1 Al; O to 1 Al (×2)", "bonds_to_the_slab_Å": {"Cu1–Al(s)": [2.41, 2.64, 2.81], "Cu1–Cu(s)": [2.44, 2.56], "C2–Al(s)": [2.17], "O6–Al(s)": [1.87], "O14–Al(s)": [1.89]}, "own_bonds_Å": {"C2–C5": 1.42, "Cu1–O6": 2.22, "C5–O6": 1.32, "C5–C7": 1.44, "C7–C9": 1.37, "C9–C10": 1.49, "Cu1–O14": 2.07, "C9–O14": 1.34}, "bader_charge_e": -1.81, "bader_charges_e": {"Cu1": -0.08, "C2": -0.46, "C5": 0.64, "O6": -1.33, "C7": -0.03, "C9": 0.59, "C10": 0.02, "O14": -1.33}, "work_function_eV": {"clean": 4.09, "with_it": 3.6}, "d_band_centre_of_the_bonded_atoms_when_clean_eV": -3.59, "largest_move_of_a_slab_atom_Å": 0.42, "poses_and_their_eV_above_it_on_the_structures_mesh": [["Cu to 3 Al and 2 Cu; C to 1 Al; O to 1 Al (×2)", 0.0], ["Cu to 3 Al and 2 Cu; C to 1 Al; O to 1 Al", 0.43]], "structure_Å": "Cu1 0.00 0.00 1.34; C2 4.34 -0.76 2.16; H3 5.12 -0.33 2.80; H4 4.41 -1.84 2.03; C5 3.04 -0.23 2.34; O6 1.99 -0.85 1.81; C7 2.83 1.00 3.06; H8 3.59 1.26 3.79; C9 1.80 1.88 2.88; C10 1.62 3.09 3.73; H11 2.36 3.16 4.53; H12 1.66 3.99 3.09; H13 0.61 3.08 4.17; O14 0.91 1.78 1.88; Cu(s) 0.24 0.06 -1.21; Al(s) 1.39 2.11 0.08; Cu(s) -0.88 -1.84 0.00; Al(s) -2.00 0.42 0.05; Al(s) 1.69 -1.65 0.16; Al(s) 4.86 -0.05 0.17"}, "run_times": ["a search for a fragment's poses with the learned potential PET-MAD (129 atoms): 1,436 s on 16 vCPUs (Intel Xeon).", "relaxations with a learned potential, and not DFT (129 atoms): 23 s on one shared H100.", "rev-vdW-DF2 relaxation of a slab, 4 runs (115 to 129 atoms): 109 to 387 s each on 16 vCPUs (AMD EPYC, Intel Xeon).", "rev-vdW-DF2 single point on a slab, with a search for lower electronic states, 3 runs (115 to 129 atoms): 36 to 810 s each on 16 vCPUs (AMD EPYC).", "r²SCAN+rVV10 single point on a slab, with a search for lower electronic states, 2 runs (115 to 129 atoms): 228 to 510 s each on 16 vCPUs (AMD EPYC, Intel Xeon).", "optB88-vdW single point on a slab, with a search for lower electronic states, 2 runs (115 to 129 atoms): 135 to 140 s each on 16 vCPUs (AMD EPYC, Intel Xeon).", "RPBE single point on a slab, with a search for lower electronic states, 2 runs (115 to 129 atoms): 85 to 109 s each on 16 vCPUs (AMD EPYC, Intel Xeon).", "rev-vdW-DF2 force constants of an adsorbate by finite differences in the DFT code, 3 runs (129 atoms): 601 to 1,433 s each on 16 vCPUs (AMD EPYC, Intel Xeon)."]}